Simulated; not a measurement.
{"property": "capture of carriers at a defect's level", "host": "β-Ga₂O₃", "formula": "Ga2O3", "space_group": "C2/m", "defect": "Be on a site of Ga next to N on a site of O", "symbol": "Be_Ga–N_O", "level": "(0/-1)", "lies_on": "site 1 of Ga's 2 kinds (4 O at a mean 1.84 Å in the crystal) and site 3 of O's 3 kinds (3 Ga at a mean 1.87 Å in the crystal)", "series": ["Capture at the levels of Be_Ga–N_O in β-Ga₂O₃", "Capture at the (0/-1) level of Be_Ga in β-Ga₂O₃, alone and with a neighbouring defect", "Capture at the (0/-1) level of N_O in β-Ga₂O₃, alone and with a neighbouring defect"], "method": "Every value is calculated by DFT, and not measured, in our plane-wave PAW DFT code. Each is under its method's name: the screened hybrid HSE06; DD-r²SCAN, which is r²SCAN with a share of 1/ε∞ = 0.265 of unscreened exact exchange; the middle-range hybrid HISS; or plain r²SCAN, whose gap is too narrow. The cell has 170 sites, on r²SCAN's lattice, with one mean-value k-point and smooth cutoffs centred on 510 eV (HSE06 and HISS) and 540 eV (DD-r²SCAN and r²SCAN). Each charge's start came from a search of many sites, shapes and spins in r²SCAN and HSE06, on an earlier build. HSE06 relaxed those starts. To find two states that a downhill path joins, one charge's structure is then given the other charge and relaxed. Each method relaxed both states at those spins, and followed each along the line through the minima, with closed shells kept unpolarised. Lower electronic states were searched for at both minima's structures, and not at the other points. The points take a looser SCF tolerance than the default, which moved a test's energy by under 0.2 meV. Where the carrier leaves its orbital on the defect, the difference of the two curves is extended as a straight line. Levels have Kumagai and Oba's correction (Phys. Rev. B 89, 195205), and count from that method's own band edges. The ions beyond the cell are added, as a second vibration that a point charge displaces, to the relaxation energies, Huang–Rhys factors, light, barriers and cross-sections. Cross-sections follow Alkauskas, Yan and Van de Walle (Phys. Rev. B 90, 075202), on each method's anharmonic curves. All take HSE06's electron–phonon coupling with the bands within 26 meV of the edge, uncorrected for the cell's charge, and a point charge's Sommerfeld factor at HSE06's harmonic mean mass. That analysis is by our own code. There is no spin–orbit coupling, dispersion term, vibrational entropy or narrowing of the gap by vibrations.", "lab_check": {"result": "This kind missed most of the marks that were set before it was compared with measurements. Only its levels passed. The figures are HSE06's, mostly for Si, Ge and GaN, and no gate oxide or silicon nitride was checked.", "levels": "Passed in HSE06 and DD-r²SCAN, and missed in the other two. 55 of 57 were found, and missed by 0.13 eV on average (10% of the gap), and by up to 0.67. DD-r²SCAN's missed by 0.13, HISS's by 0.18 and r²SCAN's by 0.28. Differences within a host missed by 0.14 eV, which is 90% of their mean size, though those over 0.2 eV had the right sign in 93% of pairs. The only three in oxides (Ga₂O₃ and ZnO) were all about 0.4 eV too shallow (34 to 71% of their depth). HSE06's gaps of GaN and AlN are 8% too narrow, and the other hybrids' 5 to 16% too wide. Oxides' gaps may be further off.", "relaxation_energies": "Missed. 20 were too large by 0.17 eV on average (53% of the measured mean), as an offset and not a factor, and the other hybrids' were larger still. In GaN about 0.07 eV of that comes from how the measured ones are defined. Changes within a host were good to 28%, and those over 0.1 eV had the right sign in 96% of pairs. Ten phonon energies were 37% too low, largely as they leave out the ions beyond the cell.", "light": "Missed. All 16 energies were too low, by 0.45 eV on average (17%; DD-r²SCAN's missed by 12% and HISS's by 11%) and by up to 1.3 in ZnO, though changes over 0.2 eV within a host all had the right sign. Ten widths in GaN were within 11% on average, but their order was unreliable.", "cross_sections": "Missed badly. 30 of 44 got a value. The 16 that release under three times their relaxation energy were off by a median factor of 10, and by up to 10⁵. The other 14 were off by a median factor of about 6,000, and by up to 10¹⁰ or more, nearly all too low, as were all 7 at attractive centres.", "barriers": "Missed. The cross-sections' own had a value for only 11, which missed by 0.02 eV on average, or as much as their size. Of the 16 classical barriers on the curves, 8 were under 0.1 eV, and the rest were 0.12 to 2.3 eV. So a high barrier or a small cross-section here doesn't show that the real capture is slow."}, "known_error": "A random sample, of 69 levels of 25 defects, was repeated in HSE06 in a cell about twice as large, at one k-point. In gaps over 2 eV the levels moved by 0.3% of the gap on average, the relaxation energies by 1.5% of their mean and the barriers by 5% of theirs. In narrower gaps those were 1.3%, 7% and 27%, the last mostly in a few cases. Cross-sections typically moved under twofold, but at worst by over 10⁵ (in Ge). By the later, fuller set of those repeats, about one in nine distances between the minima, and one in seven Huang–Rhys factors, moved by 10% or more. Searching 26 crossings in all coordinates changed their barriers by about 20% of their mean, and lowered 5 by over 0.1 eV. In a small cell, VASP's HSE06 repeated 172 sums of the two relaxation energies to 0.3% of their mean in the wider gaps, and to 0.5% in the narrower. In one more it ended in another electronic state, and was 55% higher. A barrier that rests on an extended curve is rough. Searching 61 defects again, with three times the random moves, found a lower state at 7 of their 183 stable charges (4%).", "definitions": "Q is the mass-weighted distance along the straight line from the higher charge's minimum (x = 0) to the lower's (x = 1). A charge's relaxation energy is its energy at the other's structure above its own minimum. Its phonon energy is from the cell's curvature along Q about that minimum, and its Huang–Rhys factor counts the phonons in its relaxation. A barrier on the curves is the least classical energy at which the two states meet, with the carrier at its band's edge. Tunnelling or a crossing off the line can make a real activation energy far lower, and a repulsive centre's field adds to it. Marcus's is (released − λ)²/4λ, for the mean relaxation energy λ, where the two are within twofold. A capture is inverted if it releases more than the final charge's relaxation energy. Light's energies are vertical ones, between the level and that band's edge. They're given where they lie in the gap and both charges keep the carrier on the defect, and don't show that it glows. A width is at half height, for a Gaussian. It takes one vibration along the line for all those in the cell, and so is narrower than they would give wherever soft and stiff ones both take part. A cross-section is for direct capture by many phonons alone, into one final structure, and is the coefficient over √(3kT/m), with the density-of-states mass. It leaves out capture through excited or hydrogen-like states, other vibrations, Auger capture and light, so a real one can be far larger. The carrier is taken to be in its band, though many oxides trap holes by themselves. A host's atom between the sites, with an empty site beside it, has sometimes just swung aside by about 1 Å, with its bonds whole. A small v is a vacancy.", "notes_with_values_in_HSE06_unless_they_name_another_method": ["In this host HSE06 traps a hole with no defect, about 0.24 eV from its band's edge. So a defect binds one only by as much as its level is deeper than that.", "Some of these results are doubtful; see the notes after them."], "band_gap_eV": {"HSE06": 4.21, "DD-r²SCAN": 5.54, "HISS": 5.39, "r²SCAN": 3.02}, "level_above_valence_band_eV": {"HSE06": 2.0, "DD-r²SCAN": 2.42, "HISS": 2.5, "r²SCAN": 0.96}, "distance_between_the_minima_u½Å": {"HSE06": 4.25, "DD-r²SCAN": 4.23, "HISS": 4.33, "r²SCAN": 4.07}, "longest_move_of_an_atom_Å": {"HSE06": 0.63, "DD-r²SCAN": 0.62, "HISS": 0.63, "r²SCAN": 0.61}, "part_of_each_relaxation_energy_from_ions_beyond_the_cell_eV": 0.3, "states": [{"charge": 0, "net_spin_μB": 0, "structure_in_HSE06": "One Be lies on a 4-fold site of Ga, with 3 O at 1.64 to 1.72 Å and 1 N at 1.85 Å. One N lies 0.57 Å from a 3-fold site of O, with 1 O at 1.55 Å, 1 Be at 1.85 Å and 2 Ga at 1.94 to 2.02 Å. Those two atoms are 1.85 Å apart.", "relaxation_energy_eV": {"HSE06": 1.98, "DD-r²SCAN": 2.05, "HISS": 2.3, "r²SCAN": 1.34}, "phonon_energy_meV": {"HSE06": 75, "DD-r²SCAN": 73, "HISS": 80, "r²SCAN": 64}, "Huang_Rhys_factor": {"HSE06": 26.0, "DD-r²SCAN": 28.0, "HISS": 29.0, "r²SCAN": 20.0}}, {"charge": -1, "net_spin_μB": 1, "structure_in_HSE06": "One Be lies on a 4-fold site of Ga, with 3 O at 1.64 to 1.81 Å and 1 N at 1.71 Å. One N lies on a 3-fold site of O, with 1 Be at 1.71 Å and 2 Ga at 1.87 to 1.95 Å. Those two atoms are 1.71 Å apart.", "relaxation_is_a_rough_one_from_an_extended_curve_in": "HSE06, DD-r²SCAN, HISS and r²SCAN", "relaxation_energy_eV": {"HSE06": 3.98, "DD-r²SCAN": 4.46, "HISS": 4.78, "r²SCAN": 3.48}, "phonon_energy_meV": {"HSE06": 34, "DD-r²SCAN": 36, "HISS": 36, "r²SCAN": 34}, "Huang_Rhys_factor": {"HSE06": 110.0, "DD-r²SCAN": 120.0, "HISS": 130.0, "r²SCAN": 98.0}}], "electron_capture": {"reaction": "Be_Ga–N_O(0) + e⁻ → Be_Ga–N_O(-1)", "centre": "neutral", "energy_released_eV": {"HSE06": 2.21, "DD-r²SCAN": 3.12, "HISS": 2.89, "r²SCAN": 2.06}, "barrier_rests_on_an_extended_curve_in": "DD-r²SCAN", "absorbed_light_that_frees_the_carrier_eV": {"HSE06": 4.19, "DD-r²SCAN": 5.17, "HISS": 5.19}, "direct_multiphonon_cross_section_at_300_K_cm²": {"HSE06": 1.4e-19, "DD-r²SCAN": 1.7e-17, "HISS": 5.4e-19, "r²SCAN": 1.8e-18}, "its_range_among_the_hybrids_in_decades": 2.1, "in_HSE06": {"coupling_eV_per_u½Å": 0.0081, "coupling_taken_at": "Be_Ga–N_O(-1)", "Sommerfeld_factor_at_300_K": 1.0, "coefficient_at_300_K_cm³_per_s": 3.1e-12, "cross_section_cm²": {"150 K": 1.3e-20, "450 K": 9.1e-19}, "its_activation_energy_near_300_K_eV": 0.12}}, "hole_capture": {"reaction": "Be_Ga–N_O(-1) + h⁺ → Be_Ga–N_O(0)", "centre": "attractive", "energy_released_eV": {"HSE06": 2.0, "DD-r²SCAN": 2.42, "HISS": 2.5, "r²SCAN": 0.96}, "barrier_on_the_curves_eV": {"HSE06": 0.0, "DD-r²SCAN": 0.07, "HISS": 0.02, "r²SCAN": 0.08}, "emitted_light_eV": {"DD-r²SCAN": 0.37, "HISS": 0.2}, "no_cross_section": "No usable electron–phonon coupling was obtained."}, "agreement_between_methods": {"the_level_lies": {"in the gap's lower half": "HSE06, DD-r²SCAN, HISS and r²SCAN"}, "the_lower_barrier_on_the_curves_is": {"the hole's": "HSE06, HISS and r²SCAN", "neither, within 0.05 eV or both too high": "DD-r²SCAN"}, "the_electron's_capture_is": {"not inverted": "HSE06, DD-r²SCAN, HISS and r²SCAN"}, "the_hole's_capture_is": {"inverted": "HSE06, DD-r²SCAN and HISS", "not inverted": "r²SCAN"}, "range_of_λ_among_the_hybrids_as_percent_of_its_mean": 17}, "atoms_in_HSE06": {"orbital_that_takes_the_carrier": "By Löwdin's projections at x = 0.5 and one k-point, which can make like atoms differ, it has 65% on N1 (mostly p) and 20% on O1 (mostly p), and 1% on the half of the atoms that is furthest from the defect.", "bonds_and_near_distances_that_change_most_Å_from_0_to_-1": ["O1–N1 1.548 → 2.728", "Ga5–O1 2.193 → 1.947", "Ga4–O1 2.015 → 1.836", "Ga3–O1 2.000 → 1.838", "Be1–N1 1.854 → 1.713", "O4–Be1 1.724 → 1.810"], "columns": "atom | place at x = 0, in Å from the defect's middle | move to x = 1, in Å | moments at x = 0 and 1, in μB | Bader charges likewise", "nearest_atoms": ["Be1 | -0.44 0.73 -0.35 | 0.04 0.00 -0.14 | 0.00 0.03 | 1.75 1.75", "N1 | 0.44 -0.73 0.35 | 0.07 0.06 -0.55 | 0.00 0.78 | -0.99 -1.29", "O1 | 0.15 -0.82 1.87 | -0.15 -0.03 0.61 | 0.00 0.04 | -0.98 -1.33", "O2 | 0.48 2.07 -0.15 | 0.01 0.02 -0.06 | 0.00 0.00 | -1.44 -1.44", "O3 | -0.78 0.64 -2.00 | -0.07 0.06 -0.10 | 0.00 0.02 | -1.45 -1.44", "O4 | -1.77 0.71 0.75 | 0.05 -0.01 0.00 | 0.00 0.01 | -1.43 -1.42", "Ga1 | -0.43 -2.29 -0.41 | -0.01 0.01 -0.06 | 0.00 0.03 | 1.91 1.90", "Ga2 | 2.46 -0.82 0.16 | -0.03 0.01 -0.05 | 0.00 0.03 | 1.99 1.98", "Ga3 | 1.00 0.75 2.77 | -0.05 -0.07 0.05 | 0.00 0.00 | 1.97 1.98", "Ga4 | 1.00 -2.41 2.76 | -0.04 0.04 0.07 | 0.00 0.00 | 1.96 1.98", "Ga5 | -2.03 -0.81 2.09 | 0.11 0.00 0.06 | 0.00 0.00 | 2.02 2.04"]}, "curves_in_HSE06": {"columns": "x | Q in u½Å | the cell's energy in eV above its own minimum, of Be_Ga–N_O(0) | of Be_Ga–N_O(-1). Brackets mark a point that the curve leaves out, as one charge's electrons are changing their state there or before it, and a dash one that wasn't obtained.", "points": ["-0.34 | -1.43 | 2.684 | (5.535)", "-0.27 | -1.15 | 1.460 | (4.313)", "-0.20 | -0.83 | 0.619 | (3.474)", "-0.16 | -0.67 | 0.360 | (3.214)", "0.00 | 0.00 | 0.000 | (2.839)", "0.17 | 0.71 | 0.192 | 2.474", "0.33 | 1.42 | 0.548 | 1.440", "0.50 | 2.13 | 0.905 | 0.737", "0.67 | 2.84 | 1.208 | 0.305", "0.83 | 3.54 | 1.460 | 0.072", "1.00 | 4.25 | 1.688 | 0.000", "1.23 | 5.23 | 2.022 | 0.126", "1.50 | 6.40 | 2.547 | 0.587", "1.79 | 7.60 | 3.307 | 1.401", "2.08 | 8.84 | 4.379 | 2.620"]}, "host_crystal": {"primitive_cell_Å": ["0.0000 3.0398 0.0000", "-1.3888 0.0000 5.6410", "6.1283 -1.5199 0.0022"], "supercell_matrix": [[-2, -2, -1], [-4, 1, 0], [1, -1, -2]], "nearest_image_Å": 12.6, "means_over_directions_in_r²SCAN": {"optical_permittivity": 3.78, "static_permittivity": 11.0, "mean_longitudinal_optical_phonon_meV": 80}, "masses_of_one_band_and_valley_in_HSE06": {"electron": {"density_of_states": 0.27, "harmonic_mean": 0.27}, "hole": {"density_of_states": 3.7, "harmonic_mean": 3.6}}}, "notes_on_the_results": {"notes_with_values_in_HSE06_unless_they_name_another_method": ["Be_Ga–N_O(0) is never the lowest charge if another defect of the same atoms counts at +1 (a negative U), by at least 0.17 eV: +1 and -1 are equal at 2.17 eV from the valence band's edge, though their lowest states and its own aren't all on one kind of site.", "At the other charge's structure Be_Ga–N_O(0) has a lower electronic state than the one whose values are given: by 0.20 eV in HSE06 (net spin 2 μB), 0.35 eV in DD-r²SCAN (net spin 2 μB), 0.25 eV in HISS (net spin 2 μB) and 0.30 eV in r²SCAN (net spin 2 μB).", "In the search for starts this pair at -1 lay above its separated parts at every Fermi level, so there it isn't bound, and would last only while they can't move.", "In HSE06, DD-r²SCAN, HISS and r²SCAN an atom moves by over 0.6 Å, so one straight vibration describes the change only roughly."]}, "run_times": ["HSE06 relaxation and search for lower electronic states in our DFT code, 3 runs (170 atoms): 22 to 33 s each on one H100.", "HSE06 in our DFT code: both charges' relaxations, the points of both curves, and the searches for lower electronic states (170 atoms): 270 s on one H100.", "HSE06 relaxation of the perfect supercell, and band edges in the primitive cell, in our DFT code (170 atoms): 19 s on one H200.", "HSE06 electron–phonon couplings with the band edges in our DFT code (170 atoms): 122 s on one H100.", "DD-r²SCAN in our DFT code: both charges' relaxations, the points of both curves, and the searches for lower electronic states (170 atoms): 442 s on one H100.", "DD-r²SCAN relaxation of the perfect supercell, and band edges in the primitive cell, in our DFT code (170 atoms): 17 s on one H200.", "HISS in our DFT code: both charges' relaxations, the points of both curves, and the searches for lower electronic states (170 atoms): 335 s on one H100.", "HISS relaxation of the perfect supercell, and band edges in the primitive cell, in our DFT code (170 atoms): 51 s on one H200.", "r²SCAN in our DFT code: both charges' relaxations, the points of both curves, and the searches for lower electronic states (170 atoms): 1,338 s on 32 vCPUs (AMD EPYC 9755).", "r²SCAN relaxation of the perfect supercell, and band edges in the primitive cell, in our DFT code (170 atoms): 20 s on 32 vCPUs (AMD EPYC)."]}